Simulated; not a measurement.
{"formula": "NaVOF4·H2O", "space_group": "Pna2_1", "property": "refractive index and optical absorption", "method": {"name": "r²SCAN by independent particles, moved to HSE06's gap, without excitons, local fields, phonons or spin–orbit coupling", "program": "dft", "known_error": "In our tests on 54 crystals with direct gaps over 1.2 eV, it missed the refractive index measured below the gap by 3% on average, while Abbe numbers were about a quarter too high, and absorption near the edge was often only half the measured."}, "notes": ["The onsets share the error of HSE06's gap. In our tests on 35 oxides of early transition metals to which it gave over 4 eV, HSE06's gap was always wider than the measured one, mostly an edge of absorption, by 1.0 eV on average.", "Coordinates of k are in the reciprocal axes of the conventional cell.", "The remaining notes are on the crystal's structure and ground state.", "In a chromate or an alkali metal's vanadate, the gap in r²SCAN can be too wide, as four were by 15 to 23% in our tests."], "caution": "The crystal's structure or ground state is in some doubt; see the notes after the results.", "structure": {"cell": {"a": 9.811, "b": 9.533, "c": 4.893}, "sites": [["Na", "4a", 0.1246, 0.0956, 0], ["V", "4a", 0.111, 0.7278, 0.0337], ["O", "4a", 0.0156, 0.6156, 0.1709], ["O", "4a", 0.251, 0.9034, 0.8175], ["H", "4a", 0.1559, 0.403, 0.3828], ["H", "4a", 0.2561, 0.8879, 0.6218], ["F", "4a", -0.0196, 0.2421, 0.2185], ["F", "4a", 0.0317, 0.8917, 0.1588], ["F", "4a", 0.2294, 0.6145, 0.8577], ["F", "4a", 0.2596, 0.2577, 0.7954]], "relaxed_in": "r²SCAN", "starting_structure": "a measured one from the Crystallography Open Database"}, "values": {"refractive_index_at_long_wavelengths": 1.59, "electronic_permittivity": 2.53, "refractive_index_at_589_nm": 1.61, "refractive_index_at_589_nm_by_polarisation": {"along a": 1.63, "along b": 1.62, "along c": 1.59}, "birefringence_at_long_wavelengths": 0.029, "birefringence_at_589_nm": 0.031, "abbe_number": 36, "onset_of_direct_absorption_at_1_per_μm_eV": 5.21, "onset_above_band_gap_eV": 0.05, "onset_of_direct_absorption_at_10_per_μm_eV": 6.3, "direct_absorption_at_589_nm_per_μm": 0, "efficiency_of_an_ideal_solar_cell_0.5_μm_thick_by_direct_absorption_percent": 0.0}, "ground_state": {"method": "r²SCAN", "program": "dft", "energy_above_hull_meV_per_atom": 0, "magnetic_order": "none"}, "notes_on_the_results": {"notes": ["Every transition is moved up by 1.63 eV, which makes the least direct gap 5.16 eV, as in HSE06. That is also its band gap.", "The transition across r²SCAN's least direct gap, at the zone-boundary point k = (0, 0.5, 0.5), is forbidden or nearly so: its Kane energy 2|p|²/m is under 0.01 eV. The first transition at that point whose mean Kane energy is 1 eV or more lies 1.28 eV higher.", "The polarisations' onsets lie close together: their spread, from where one reaches 1 per μm to where all do, is 0.04 eV.", "Up to 12 eV, the mean ε₂, smoothed, has 7 peaks, of which the lowest in energy and the most prominent are 0.20 at 5.7 eV, 5.6 at 6.8 eV, 3.0 at 9.3 eV and 6.6 at 10.2 eV.", "The remaining notes are on the crystal's structure and ground state.", "The crystal's relaxation moved far from the starting structure."]}, "run_times": {"this_property": ["HSE06 single point with band energies (40 atoms, 12 k-points, bands at 6 k-points): 72 s on 16 vCPUs (AMD EPYC).", "r²SCAN single point with independent-particle optics, 2 runs (40 atoms, 32 k-points): 53 s (1 k-point for the optics, 84 empty bands) and 17 min (125 empty bands) on 4 vCPUs (AMD EPYC).", "Together these used 92 vCPU-minutes."]}}